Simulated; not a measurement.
{"material": "amorphous Zn₂₈Ga₂₇In₂₃Sn₂₂ oxide", "family": "amorphous oxide semiconductors", "design": {"base": "Sn", "second": "Zn", "second_percent": 28, "third": "In", "third_percent": 23, "fourth": "Ga", "fourth_percent": 27}, "nominal_atomic_percent": {"Ga": 10.93, "In": 9.31, "O": 59.51, "Sn": 8.91, "Zn": 11.34}, "method": "The learned potential PET-MAD-S 1.6 cooled 6 melts of about 99 atoms (starting temperature 3400 to 3800 K) at 76 to 240 K/ps, with its pressure corrected to DFT's, to 45% of their starting temperature, and then to 300 K in a few ps. r²SCAN+rVV10 then relaxed each glass's atoms and volume at 0 K. Springs kept the hot anions from pairing. So fast a quench leaves more disorder than a real glass has, and the composition may really crystallise or unmix. VASP then calculated the cells in r²SCAN+rVV10 at one k-point, without spin. A cell counts as relaxed if no force is over 0.15 eV/Å. A learned potential proposes how the ions follow a strain or a field, and directions in which it slides are pinned. That can leave one cell's modulus a fifth too high. The moduli are Voigt's averages, an upper bound. Neighbours are counted within 1.32 times the cation's usual distance to its three nearest anions, and their means are over the cations. The mean bond length averages each kind of bond's median. The formation energy is from the elements' crystals and molecules, whose runs had their own cutoff and k-meshes, with no correction. The electrons' responses are plain r²SCAN's. ε∞ is from our DFT code, by perturbation theory on a 3×3×3 mesh, with the cells as VASP had relaxed them. The ions' part of κ is VASP's, with Born charges from a finite field at one k-point. The spectrum is VASP's, of independent electrons on a 3×3×3 mesh, with the empty bands raised by HSE06's shift. Tauc's line is fitted where α is 30,000 to 200,000 per cm, and no gap is given where it ends well below the cells' lowest transitions. The index is at 633 nm, from our DFT code's ε∞, with that spectrum's dispersion.", "check_against_measurements": {"summary": "Against measurements on dense films and bulk glasses of oxides and oxynitrides, this method's mean error, and its root-mean-square error in a change, were: density 1% low and 5% (45 cases); Young's modulus 18% low and 21% (29 cases); index 1% high and 3% (34 cases); dielectric constant κ 3% low and 37% (76 cases); Tauc gap 13% low and 23% (31 cases, and 1 with no value). Over amorphous materials of all sorts, they were 1% high and 2% for 50 bond lengths, and 1% high and 13% for 53 coordination numbers. No formation energy or thermal conductivity was compared. Those cases had ε∞ from VASP's finite field at one k-point, so the index and κ with our DFT code's ε∞ haven't been compared with measurements.", "properties": {"density": {"bar": "met", "least_change_taken_as_resolved": "12%"}, "Young's modulus": {"bar": "missed, with an error in a change of 21% (23% among films), against a bar of 11% and 64% for predicting no change", "least_change_taken_as_resolved": "26%"}, "refractive index": {"bar": "missed, with an error in a change of 4.1% among films, against a bar of 3.5% and 19% for predicting no change", "least_change_taken_as_resolved": "7%"}, "dielectric constant κ": {"bar": "missed, with an error in a change of 37% (45% among films), against a bar of 15% and 90% for predicting no change", "least_change_taken_as_resolved": "57%"}, "mean bond length": {"bar": "missed, with an error in a change of 2.7% among films, against a bar of 2% and 22% for predicting no change", "least_change_taken_as_resolved": "4%"}, "mean coordination number": {"bar": "missed, with an error in a change of 13% (15% among films), against a bar of 10% and 69% for predicting no change", "least_change_taken_as_resolved": "17%"}}}, "density_g_per_cm3": {"mean": 6.046, "standard_error": 0.069, "cells": 6}, "youngs_modulus_gpa": {"mean": 112.992, "standard_error": 6.545, "cells": 6}, "refractive_index": {"mean": 2.082, "standard_error": 0.01, "cells": 4}, "static_dielectric_constant": {"mean": 13.6, "standard_error": 0.512, "cells": 4}, "mean_coordination": {"mean": 4.992, "standard_error": 0.083, "cells": 6}, "mean_bond_length_angstrom": {"mean": 2.024, "standard_error": 0.008, "cells": 6}, "formation_energy_ev_per_atom": {"mean": -1.782, "standard_error": 0.006, "cells": 6}, "reuss_lower_bound_on_youngs_modulus_gpa": 106.483, "neighbours": {"Ga": {"O": {"number": 4.6, "median_distance_angstrom": 1.891}}, "In": {"O": {"number": 5.509, "median_distance_angstrom": 2.151}}, "O": {"Ga": {"number": 0.847, "median_distance_angstrom": 1.891}, "In": {"number": 0.858, "median_distance_angstrom": 2.151}, "Sn": {"number": 0.856, "median_distance_angstrom": 2.058}, "Zn": {"number": 0.833, "median_distance_angstrom": 1.995}}, "Sn": {"O": {"number": 5.698, "median_distance_angstrom": 2.058}}, "Zn": {"O": {"number": 4.388, "median_distance_angstrom": 1.995}}}, "notes_on_the_results": {"remarks": ["1 of the 6 melts showed Bragg peaks at first, and ended amorphous only when cooled again, faster.", "HSE06's highest filled and lowest empty levels at Γ, which may be a defect's, lie 2.63, 2.49, 2.52, 2.39 eV apart in the cells. It puts the six levels on each side of the gap 1.20 eV further apart, on average, than r²SCAN does.", "No Tauc gap is given, since the fitted line ends below the cells' lowest transitions.", "The cells' own indices are 2.092, 2.053, 2.082, 2.098, and those cells' mean density is 6.090 g/cm³."]}, "run_times": ["r²SCAN response to a field in our DFT code, 4 runs (99 to 101 atoms): 27 to 32 s each on one H100."]}